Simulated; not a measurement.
{"formula": "WMoS4", "space_group": "Cmm2", "property": "quasiparticle band gap", "method": {"name": "G₀W₀ from r²SCAN, without phonons or spin–orbit coupling, but for the values that name the coupling", "program": "dft", "known_error": "In our tests on nine chalcogenides, nitrides and silicides of early transition metals, G₀W₀ from r²SCAN missed the measured gap by 0.15 eV on average, and was usually too wide."}, "notes": ["For the gap with spin–orbit coupling, each band edge is moved as the coupling moves it in r²SCAN.", "The DFT code gives the quasiparticle levels, and our own scripts extrapolate them in plane waves and k-points and interpolate them onto a denser mesh of k-points.", "Coordinates of k are in the reciprocal axes of the conventional cell."], "structure": {"cell": {"a": 3.179, "b": 12.644, "c": 5.488}, "sites": [["W", "2a", 0, 0, 0], ["Mo", "2b", 0, 0.5, 0.4978], ["S", "4e", 0, 0.1233, 0.3318], ["S", "4e", 0, 0.3769, 0.833]], "relaxed_in": "r²SCAN+rVV10", "starting_structure": "a calculated one from the Open Quantum Materials Database"}, "values": {"band_gap_eV": 1.51, "gap_type": "indirect", "valence_top_at": "zone-boundary point k = (0, 1, 0)", "conduction_bottom_at": "near k = (0.19, 0, 0.5)", "least_direct_gap_eV": 2.18, "least_direct_gap_at": "near k = (0.34, 0, 0)", "numerical_error_eV": 0.07, "quasiparticle_weight_at_valence_top": 0.75, "quasiparticle_weight_at_conduction_bottom": 0.76, "gap_between_the_same_states_in_r²SCAN_eV": 1.09, "gap_between_the_same_states_with_bare_exchange_eV": 5.8, "band_gap_with_spin_orbit_eV": 1.46, "least_direct_gap_with_spin_orbit_eV": 2.01}, "measured": ["Measured on MoWS4 (alloy, P63/mmc): band gap 1.4 eV (photoluminescence at ambient conditions).", "Measured on MoWS4 (alloy, P63/mmc): smallest direct gap 1.85 eV (photoluminescence).", "Measured on Mo0.5W0.5S2 (alloy, 2H, P63/mmc): smallest direct gap 1.94 eV (80 K, reflectance spectroscopy)."], "ground_state": {"method": "r²SCAN+rVV10", "program": "dft", "energy_above_hull_meV_per_atom": 3, "band_gap_eV": 1.07, "band_gap_with_spin_orbit_eV": 1.02, "magnetic_order": "none"}, "notes_on_the_results": {"notes": ["G₀W₀ starts from r²SCAN without rVV10, whose gap on this structure is 1.09 eV.", "On 144 k-points, with the screening and the empty bands cut off at 100 eV, G₀W₀'s gap is an unconverged 1.43 eV. Extrapolating the mesh, from 80 and 144 points, changes that by +0.02 eV. Extrapolating the basis, by runs with harder PAW files and cutoffs of up to 400 eV on a coarser mesh, and by a remainder that is fitted to higher cutoffs in small cells, changes it by +0.06 eV. An edge lies between the mesh's points, where the correction is interpolated. The numerical error is about ±0.07 eV, mostly from the basis."]}, "run_times": {"this_property": ["G₀W₀@r²SCAN quasiparticle energies with their ground state, 4 runs (6 atoms): from 7 s (6 k-points, 276 bands, 100 eV screening cutoff) to 58 s (6 k-points, 1,083 bands, 260 eV screening cutoff) on 4 vCPUs (AMD EPYC), summing to 1.9 min.", "G₀W₀@r²SCAN quasiparticle energies with their ground state, 2 runs (6 atoms): 27 s (144 k-points, 276 bands, 100 eV screening cutoff) and 57 s (6 k-points, 2,036 bands, 400 eV screening cutoff) on 16 vCPUs (AMD EPYC).", "r²SCAN+rVV10 single point with band energies, 2 runs (6 atoms, 120 k-points): 5 s (bands at 3 k-points) and 12 s (bands at 38 k-points) on 4 vCPUs (AMD EPYC).", "r²SCAN single point, 2 runs (6 atoms): 5 s (120 k-points) and 9 s (360 k-points) on 4 vCPUs (AMD EPYC).", "r²SCAN single point with band energies, 4 runs (6 atoms, 120 k-points): from 6 s (bands at 35 k-points) to 8 s (bands at 29 k-points) on 4 vCPUs (AMD EPYC), summing to 29 s.", "r²SCAN+SOC single point with band energies (6 atoms, 120 k-points, with a search for the band edges over many further k-points): 10 s on 16 vCPUs (AMD EPYC).", "Together these used 37 vCPU-minutes."]}}